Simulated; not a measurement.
{"reaction": "Fe(OAc)3 → Fe(OAc)2 + OAc", "what": "Loss of OAc from tris(acetato)iron as a radical, in the gas", "ligands": {"OAc": "acetato"}, "about": "Each species is calculated as one uncharged molecule in vacuum, in its lowest form found, whatever its form in a real solid, liquid or vapour. Molecules are chosen to fill series, and some have never been made.", "series": ["Loss of OAc from M(OAc)3 as a radical, in the gas", "Loss of X from FeX3 as a radical, in the gas"], "method": {"program": "The DFT code, in Gaussian basis sets, with all electrons and scalar relativity (X2C).", "structures": "Shapes, conformers and spins were searched with the learned potential OrbMol-v2. The lowest few of each spin were then relaxed in PBE0-D3(BJ), which also gave the harmonic vibrations. That used x2c-TZVPPall on C and H, and the energies' basis on other atoms.", "energies": "Single points on those structures, each with a search for lower electronic states, in x2c-TZVPPall (quadruple zeta from K on) with added diffuse functions, and with no counterpoise correction. Open shells are unrestricted, and so is a singlet where that lowers it. Each species has the spin that is lowest in ωB97M-V, which is the main method. ωB97M(2) is a double hybrid. Its second-order term can fail badly for a partly filled d shell, above all in the first row.", "CCSD(T)": "On restricted Hartree–Fock orbitals, in x2c-TZVPPall, plus MP2's change on going to x2c-QZVPPall with added diffuse functions. Hf to Hg instead have cc-pwCVTZ-PP and cc-pwCVQZ-PP, with core potentials. The valence is correlated, with any shells just under it, and the rest is frozen. It isn't extrapolated to a complete basis. Where CCSD(T)'s reference wasn't Hartree–Fock's lowest determinant, both runs of MP2 kept that reference, by maximum overlap. ", "thermal_terms": "An ideal gas at 1 bar, of rigid rotors with PBE0-D3(BJ)'s unscaled harmonic vibrations. The entropy of modes under about 100 cm⁻¹ is damped by Grimme's formula. Only one conformer counts, so entropies and free energies of floppy molecules are rough. All the methods share these terms, and the spin–orbit shift.", "charges_and_bond_orders": "Intrinsic charges and spin populations come from the DFT code's own form of intrinsic atomic orbitals, and bond orders are Wiberg–Mayer indices in similar orbitals.", "spin_orbit_coupling": "Only degenerate radicals' first-order lowering is counted, from their PBE0 orbitals, or for a free atom from the DFT code's built-in PBE atom."}, "check_against_measurements": "This reaction counts as unchecked, as the check had too few cases like it. On 30 measured transition metals' bond enthalpies (nearly all to F, Cl or methyl, and none of them to Zr or Hf), ωB97M-V is off by a mean of 18 kJ/mol (4.8%), and passes the marks that were set beforehand.", "check_of_the_search": "Of 139 random reactions that were searched again, with 2.5 times the effort and other random starts, 0 of 263 species and 2 of 32 saddles came out over 4 kJ/mol lower. The largest fall in a barrier was 41 kJ/mol (13%). The reaction enthalpies moved by a mean of 0.1 kJ/mol (0.04%). That leaves out 1 whose repeat hadn't ended.", "doubts": ["Some of these results are doubtful; see the notes after them."], "products_less_reactants": {"enthalpy_at_298_K_kJ_per_mol": {"ωB97M-V": 276.6, "PBE0-D3(BJ)": 267.9, "r²SCAN-D4": 305.3, "ωB97M(2)": 279.3, "CCSD(T)": 316.8}, "agreement": "The 5 values agree on its sign. They span 49 kJ/mol, or 18% of ωB97M-V's.", "its_parts_kJ_per_mol": {"ωB97M-V electronic energy": 287.3, "spin–orbit shift": 0.0, "PBE0-D3(BJ) zero-point energy": -11.8, "heating to 298 K": 1.1}, "PBE0-D3(BJ)_entropy_at_298_K_J_per_mol_K": 183, "ωB97M-V_Gibbs_energy_at_1_bar_kJ_per_mol": {"298 K": 222, "500 K": 183, "700 K": 146}, "D3(BJ)_dispersion's_part_of_PBE0's_value_kJ_per_mol": 8.2}, "the_broken_bond_in_PBE0-D3(BJ)": {"ligand": "OAc", "binds": "by 2 of its 2 possible donor atoms", "distances_Å": {"Fe–O": [2.041, 2.042]}, "sum_of_those_bonds'_orders": 0.62, "ligand's_intrinsic_charge_e": -0.61, "ligand's_Bader_charge_e": -0.64, "electronic_energy_to_part_the_unrelaxed_fragments_kJ_per_mol": 335, "their_relaxation_afterwards_kJ_per_mol": {"the rest": -47, "the ligand": -9}}, "ceilings_on_the_rate": {"method": "A rough ceiling, as no path was searched: the equilibrium constant, times the rate at which the two products would rejoin if every collision of hard spheres 5 Å across did so, and at most kT/h. A barrier to rejoining, a change of spin or the need to line up makes the real rate lower, perhaps by powers of ten. It's the forward rate alone, in the high-pressure limit, so a small molecule at a reactor's pressure can be far slower, and a surface far faster. The rates aren't checked against measurements, and an error of 10 kJ/mol changes one 8-fold at 300 °C. The methods share their entropies, whose error can be tenfold too, and isn't in the spread.", "200 °C": {"log10_of_the_rate_per_s": {"ωB97M-V": -11.1, "PBE0-D3(BJ)": -10.1, "r²SCAN-D4": -14.2, "ωB97M(2)": -11.4, "CCSD(T)": -15.5}, "spread_across_methods_in_powers_of_ten": 5.4, "in_ωB97M-V": {"set_by": "the products' parting", "ΔH_kJ_per_mol": 275, "log10_of_the_prefactor_of_exp(−ΔH/RT)_per_s": 19.3}}, "300 °C": {"log10_of_the_rate_per_s": {"ωB97M-V": -5.7, "PBE0-D3(BJ)": -4.9, "r²SCAN-D4": -8.4, "ωB97M(2)": -6.0, "CCSD(T)": -9.4}, "spread_across_methods_in_powers_of_ten": 4.5, "in_ωB97M-V": {"set_by": "the products' parting", "ΔH_kJ_per_mol": 274, "log10_of_the_prefactor_of_exp(−ΔH/RT)_per_s": 19.2}}, "400 °C": {"log10_of_the_rate_per_s": {"ωB97M-V": -2.0, "PBE0-D3(BJ)": -1.3, "r²SCAN-D4": -4.2, "ωB97M(2)": -2.2, "CCSD(T)": -5.1}, "spread_across_methods_in_powers_of_ten": 3.8, "in_ωB97M-V": {"set_by": "the products' parting", "ΔH_kJ_per_mol": 273, "log10_of_the_prefactor_of_exp(−ΔH/RT)_per_s": 19.1}}}, "species": [{"species": "Fe(OAc)3", "name": "tris(acetato)iron", "formula": "C6H9FeO6", "spin": "sextet", "⟨S²⟩_in_ωB97M-V": 8.755, "spins_tried": ["doublet", "quartet", "sextet"], "electronic_energies_of_other_low_spins_over_this_one_kJ_per_mol": {"quartet": {"ωB97M-V": 76.5, "PBE0-D3(BJ)": 84.8, "r²SCAN-D4": 74.9, "ωB97M(2)": 57.3}, "doublet": {"ωB97M-V": 58.1, "PBE0-D3(BJ)": 84.8, "r²SCAN-D4": 46.8, "ωB97M(2)": 9.1}}, "starts_relaxed": {"by the learned potential": 102, "by DFT, until clearly higher": 3}, "in_PBE0-D3(BJ)": {"bonds_to_the_centre": [{"ligand": "OAc", "count": 3, "binds": "by 2 of its 2 possible donor atoms", "distances_Å": {"Fe–O": [2.041, 2.042]}, "sum_of_those_bonds'_orders": 0.62, "ligand's_intrinsic_charge_e": -0.61}], "angles_degrees": {"O–Fe–O": [64, 99, 102, 103, 154, 155]}, "centre's_charge_e": {"intrinsic": 1.83, "Bader": 1.93}, "centre's_intrinsic_spin_population": 4.28, "dipole_moment_D": 0.16, "highest_filled_level_eV": -7.97, "orbital_gap_eV": 4.85, "zero_point_energy_kJ_per_mol": 405.3, "entropy_at_298_K_J_per_mol_K": 546, "strongest_harmonic_infrared_bands_[cm⁻¹,km/mol]": [[396, 260], [716, 351], [1445, 192], [1534, 1114], [1578, 429]], "atoms_Å": "Fe 0.000 0.000 0.000; O 1.103 -0.163 1.710; C 0.099 -0.677 2.287; C 0.172 -1.135 3.700; O -0.963 -0.810 1.608; H 0.902 -0.547 4.252; H 0.499 -2.177 3.701; H -0.810 -1.086 4.166; O 0.475 -1.719 -0.989; C 1.378 -1.089 -1.617; C 2.220 -1.775 -2.633; O 1.525 0.141 -1.354; H 3.048 -1.142 -2.941; H 1.596 -2.008 -3.498; H 2.583 -2.719 -2.229; O -1.624 0.574 -1.093; C -1.474 1.756 -0.662; C -2.416 2.840 -1.048; O -0.507 1.974 0.126; H -2.781 2.680 -2.060; H -1.941 3.813 -0.948; H -3.273 2.800 -0.371"}}, {"species": "Fe(OAc)2", "name": "bis(acetato)iron", "formula": "C4H6FeO4", "spin": "quintet", "⟨S²⟩_in_ωB97M-V": 6.007, "spins_tried": ["singlet", "triplet", "quintet"], "electronic_energies_of_other_low_spins_over_this_one_kJ_per_mol": {"triplet": {"ωB97M-V": 42.6, "PBE0-D3(BJ)": 60.2, "r²SCAN-D4": 27.0, "ωB97M(2)": 20.7}}, "starts_relaxed": {"by the learned potential": 46, "by DFT, until clearly higher": 3}, "in_PBE0-D3(BJ)": {"bonds_to_the_centre": [{"ligand": "OAc", "count": 2, "binds": "by 2 of its 2 possible donor atoms", "distances_Å": {"Fe–O": [2.051, 2.052]}, "sum_of_those_bonds'_orders": 0.55, "ligand's_intrinsic_charge_e": -0.68}], "angles_degrees": {"O–Fe–O": [64, 136]}, "centre's_charge_e": {"intrinsic": 1.36, "Bader": 1.44}, "centre's_intrinsic_spin_population": 3.78, "dipole_moment_D": 0.1, "highest_filled_level_eV": -6.53, "orbital_gap_eV": 4.71, "zero_point_energy_kJ_per_mol": 268.5, "entropy_at_298_K_J_per_mol_K": 444, "strongest_harmonic_infrared_bands_[cm⁻¹,km/mol]": [[401, 170], [714, 190], [1448, 138], [1526, 609], [1580, 585]], "atoms_Å": "Fe 0.000 0.000 0.000; O 1.721 0.692 -0.877; C 1.115 0.711 -1.989; C 1.818 1.124 -3.237; O -0.098 0.348 -2.019; H 2.639 1.800 -3.007; H 1.118 1.577 -3.935; H 2.232 0.229 -3.706; O -1.129 0.496 1.638; C -1.111 -0.722 1.988; C -1.781 -1.163 3.245; O -0.492 -1.548 1.255; H -2.009 -2.225 3.206; H -2.678 -0.572 3.421; H -1.095 -0.984 4.076"}}, {"species": "OAc", "name": "the neutral radical of the acetato ligand", "formula": "C2H3O2", "smiles": "CC([O])=O", "spin": "doublet", "⟨S²⟩_in_ωB97M-V": 0.757}], "notes_on_the_results": {"doubts": ["ωB97M-V's reaction energy is 40 kJ/mol below CCSD(T)'s 328 (both electronic), so the main value is unsure.", "The DFT code warned of Fe(OAc)2 in CCSD(T) (other roots), so that method's value is less sure.", "The DFT code warned of OAc in CCSD(T) (other roots, reference not lowest), so that method's value is less sure."]}, "run_times": ["search over shapes, conformers and spins, with the learned potential OrbMol-v2, 3 runs (7 to 22 atoms): 19 to 408 s each on 4 vCPUs (AMD EPYC).", "PBE0-D3(BJ) relaxations and vibrations, in the DFT code (22 atoms): 1,604 s on 16 vCPUs (AMD EPYC).", "single points in four functionals, with PBE0's charges and bond orders, in the DFT code, 3 runs (22 atoms): 122 to 467 s each on 16 vCPUs (AMD EPYC).", "PBE0-D3(BJ) relaxations and vibrations, in the DFT code (15 atoms): 1,557 s on 8 vCPUs (AMD EPYC).", "single points in four functionals, with PBE0's charges and bond orders, in the DFT code, 2 runs (15 atoms): 510 to 537 s each on 8 vCPUs (AMD EPYC).", "PBE0-D3(BJ) relaxations and vibrations, in the DFT code (7 atoms): 73 s on 4 vCPUs (AMD EPYC).", "single points in four functionals, with PBE0's charges and bond orders, in the DFT code (7 atoms): 21 s on 4 vCPUs (AMD EPYC).", "CCSD(T) in a triple-zeta basis, and MP2 in a quadruple-zeta one, in the DFT code (22 atoms): 101 s on one H200.", "CCSD(T) in a triple-zeta basis, and MP2 in a quadruple-zeta one, in the DFT code, in which at least one calculation stopped for want of memory (15 atoms): 678 s on 16 vCPUs (AMD EPYC).", "CCSD(T) in a triple-zeta basis, and MP2 in a quadruple-zeta one, in the DFT code (15 atoms): 2,699 s on 32 vCPUs (AMD EPYC).", "CCSD(T) in a triple-zeta basis, and MP2 in a quadruple-zeta one, in the DFT code, 2 runs (7 atoms): 58 to 77 s each on 8 vCPUs (AMD EPYC, Intel Xeon).", "PBE0-D3(BJ) single points of the two unrelaxed fragments, in the DFT code (15 atoms): 27 s on 8 vCPUs (AMD EPYC)."]}